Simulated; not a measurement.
{"formula": "CaLaRh2N2", "space_group": "P-4m2", "property": "orbital make-up of the electronic states", "method": {"name": "r²SCAN, with Löwdin's projections of the states", "program": "our DFT code", "known_error": "In our tests on 61 crystals, our DFT code and VASP agreed within 0.05 eV on a centre and 1 point on a share nine times in ten, but another choice of orbitals often changes a share by 10 to 60% of itself, and typically moves a centre by 0.1 eV, or by 0.3 for an early metal's d and 0.7 for a metal's p."}, "notes": ["Our DFT code projects the states on free atoms' orbitals, made orthogonal by Löwdin's method, and our own script averages over energy, so counts and shares are approximate.", "A shell's centre is the mean energy of the middle 80% of its filled states, over all its element's atoms, and its marks are the means around their 10% and 90% points. Its count includes its share of the bonds, so a formally empty shell has one too.", "What a shell has below the lowest energy that is counted, as in the 2s bands of N, O and F, is left out, so its count can be short.", "Energies are from the Fermi level, and states are counted down to −12 eV. A shell may have gaps between its marks, so its centre is a mean and needn't be a level. Weight in a distant band can pull a mark far out, and the centre too.", "Densities of states are of both spins, and are converged to about 5%, except beside narrow peaks and in dips. Those at the Fermi level are averaged over about 0.1 eV, so beside a steep edge they take in its tail.", "The rest of the states lies in shells that aren't named, such as most elements' outer s, or in no orbital, as between the atoms. Most metals' empty p shells aren't projected on, so their neighbours' counts and shares take in part of that weight.", "The empty d shell of Ca is projected on for the shares, and not for the counts.", "The d shells of Ca and La are wide enough to take in part of the neighbours' states, so their weight in the filled states and at the Fermi level can be too high.", "The f shell of La is empty in the free atom, so its count is mixed in from other states, and its weight in the filled states and at the Fermi level depends much on the projection."], "structure": {"cell": {"a": 3.778, "c": 7.202}, "sites": [["Ca", "1a", 0, 0, 0], ["La", "1d", 0, 0, 0.5], ["Rh", "2f", 0.5, 0.5, 0.2413], ["N", "2g", 0, 0.5, 0.2411]], "relaxed_in": "r²SCAN", "starting_structure": "a calculated one from the Open Quantum Materials Database"}, "values": {"filled_shells": {"La 5d": {"electrons_per_atom": 1.7, "centre_eV": -2.76, "lower_mark_eV": -5.4, "upper_mark_eV": -0.7}, "La 4f": {"electrons_per_atom": 0.2, "centre_eV": -2.1, "lower_mark_eV": -5.1, "upper_mark_eV": -0.4}, "Rh 4d": {"electrons_per_atom": 7.9, "centre_eV": -2.59, "lower_mark_eV": -5.6, "upper_mark_eV": -0.9}, "N 2p": {"electrons_per_atom": 4.1, "centre_eV": -4.54, "lower_mark_eV": -6.6, "upper_mark_eV": -1.6}}, "states_at_the_fermi_level_per_eV_per_atom": 0.34, "mean_states_per_eV_per_atom_in_ranges_from_the_fermi_level": {"−1.5 to 0 eV": 0.54, "−0.3 to 0 eV": 0.36, "0 to 0.3 eV": 0.34, "0 to 1.5 eV": 0.43}, "shares_at_the_fermi_level_percent": {"Rh 4d": 51, "N 2p": 23, "La 5d": 10, "Ca 3d": 7, "La 4f": 2, "the rest": 6}, "states_at_the_fermi_level_per_eV_per_atom_of_its_element": {"Ca 3d": 0.14, "La 5d": 0.2, "La 4f": 0.049, "Rh 4d": 0.52, "N 2p": 0.24}}, "ground_state": {"method": "r²SCAN", "program": "our DFT code", "energy_above_hull_meV_per_atom": 0, "magnetic_order": "none"}, "notes_on_the_results": {"notes": ["Within 1.5 eV of the Fermi level the density of states, per eV and atom and averaged over about 0.1 eV, is highest (0.71) at the upper end of that range. Within 1.5 eV of the Fermi level it is lowest (0.34) at +0.20 eV."]}, "run_times": {"this_property": ["Our DFT code, r²SCAN single point with density of states, 2 runs (6 atoms, 405 k-points, 2,601-point k-mesh for the density of states): 39 to 65 s each on 4 vCPUs (AMD EPYC).", "Of these, the runs added for the analysis of the shells (methods run: r²SCAN) used 4.3 vCPU-minutes.", "Of these, the runs added for the analysis of the Fermi level (methods run: r²SCAN) used 2.6 vCPU-minutes.", "A calculation may also rest on runs that weren't added for it."]}}